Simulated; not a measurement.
{"formula": "Ti6GaSb", "space_group": "Pm-3", "property": "plasma frequency and Fermi velocity", "method": {"name": "r²SCAN", "program": "The DFT code and BoltzTraP2 26.3.1", "known_error": "In our tests on 28 metals, its plasma frequencies missed the measured ones by 13% in the median and were mostly too high, most of all in the magnets Fe and FeSn, at 1.7 and 2.6 times the measured."}, "notes": ["BoltzTraP2 interpolated the bands from 142 irreducible k-points. The sums over the Fermi surface are at 300 K, without spin–orbit coupling, averaged over magnetic domains. The plasma frequency is Drude's, unscreened. All electrons are taken to have one mean free path λ, which isn't calculated. Correlations that make electrons heavier are left out.", "These are the figures of the magnetic order that is given, and can change much with that order.", "The remaining notes are on the crystal's structure and ground state.", "r²SCAN can give a metal moments that are too large, or that the real one lacks, and can choose the wrong order."], "caution": "The crystal's structure or ground state is in some doubt; see the notes after the results.", "values": {"plasma_frequency_eV": 2.19, "rms_fermi_velocity_1e5_m_per_s": 1.79, "resistivity_times_mean_free_path_1e-16_ohm_m2": 19.6}, "structure": {"cell": {"a": 5.147}, "sites": [["Ti", "6f", 0.2444, 0, 0.5], ["Ga", "1a", 0, 0, 0], ["Sb", "1b", 0.5, 0.5, 0.5]], "relaxed_in": "r²SCAN", "starting_structure": "a calculated one from the Open Quantum Materials Database"}, "ground_state": {"method": "r²SCAN", "program": "dft", "energy_above_hull_meV_per_atom": 18, "magnetic_order": "antiferromagnetic"}, "notes_on_the_results": {"notes": ["On their own k-mesh, these sums have 0.98 states per eV and atom at the Fermi level.", "The remaining notes are on the crystal's structure and ground state.", "In its magnetic order, a distortion strains the crystal by up to 0.4%, which is averaged out in the structure that is given."]}, "run_times": {"this_property": ["r²SCAN single point with band energies, 3 runs (16 atoms, 432 k-points, spin-polarised): from 56 s (bands at 63 k-points) to 84 s (bands at 320 k-points) on 16 vCPUs (AMD EPYC), summing to 3.4 min.", "BoltzTraP2, band interpolation and Boltzmann transport, 2 runs (16 atoms, 28 bands): 8 s (63 irreducible k-points) and 8 s (142 irreducible k-points) on 4 vCPUs (AMD EPYC).", "Together these used 55 vCPU-minutes."]}}